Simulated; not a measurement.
{"film": "amorphous SiOCN with 11% H", "guest": "Ag", "charge": "+1", "method": "Plane-wave PAW DFT in our DFT code, at Γ, in fixed periodic cells with one added atom of the guest. Many starts were proposed by a learned potential, and r²SCAN found every structure here, with a cutoff of 330 eV, coarse grids and a held total spin. Energies are single points at those structures, with a free spin and the program's search for lower electronic states, in r²SCAN, r²SCAN+rVV10 and PBEsol at 570 eV, and in HSE06 and DD-PBE0 at 510 eV. (The cutoffs are smooth, and the program's warnings quote their upper ends, 10% higher.) Another method may prefer another site, spin or path than r²SCAN's. DD-PBE0 is PBE0 with 1/ε∞ of exact exchange, here 0.36. A full shell with a wide gap was tested for a magnetic state only in r²SCAN. There is no spin–orbit coupling, and no thermal or zero-point term. A cell's highest filled and lowest empty Kohn–Sham levels are given where they lie at the guest, shifted for its images, which can put them outside the gap.", "cells": "The film is modelled by 5 periodic cells, with no surface, which were chosen from 12 for a low energy and a wide gap. Each was built from chosen groups, with no dangling bond, by Wooten, Winer and Weaire's bond switching on our own rough springs, at a chosen 2.25 g/cm³, so its chemistry is assumed, and a deposited film has more defects. The learned potential PET-MAD-S 1.6 then relaxed each, with or without a brief anneal, and kept whichever of 40 or more local disturbances lowered it, and r²SCAN+rVV10 relaxed it to zero stress. This record uses 3 of them.", "check_against_measurements": "This film and charge haven't been checked. In the method's main check, which it missed, singly charged ions' barriers in SiO₂ and As₂Se₃ were about a quarter too low. Six looser comparisons were from 56% too low to 31% too high, and four disputed or doubtful measurements were missed by factors of 2 to 9.", "known_errors": "Cells' barriers scatter by a median 21% of their mean. A missed chain leaves a barrier too high, and a missed site too low. Searched twice as hard from another seed, 11 barriers under 2.8 eV moved by a mean of 7% (37% at worst). Higher ones are usually too high: 11 moved by a mean of 12% (39% at worst), mostly downwards. The RPA, at r²SCAN's structures, differed from 113 full shells' barriers by a mean of 4%, and VASP's r²SCAN from 14 barriers by 1%. In cells four times as large, 9 barriers at charge +1 moved by a mean of 1.4%, and 3 other saddles weren't found again. Real films have rarer and deeper traps, and other defects, than a few small cells do.", "film_alone": {"atoms_in_a_cell": {"Si": 40, "O": 40, "N": 18, "C": 10, "H": 14}, "density_g_per_cm3": 2.35, "r²SCAN_permittivity_at_Γ_as_a_median_of_three_cells": {"static": 4.79, "optical": 2.75}, "gap_at_Γ_eV": {"r²SCAN": 4.75, "r²SCAN+rVV10": 4.66, "PBEsol": 4.15, "HSE06": 5.63, "DD-PBE0": 7.36}}, "definitions": "A cell's barrier is the highest top on the lowest chain of hops found that takes the guest from its lowest site to a site at least 10 Å away, and counts from the lowest site. The search, in r²SCAN, pulled the guest from the low sites in many directions, ran elastic bands between some of them, converged the saddles that mattered, and relaxed to both sides of each. The other methods were run only at the first site and r²SCAN's one or two highest tops, so they can miss their own highest. It's that atom's own barrier, with no field and no other defect. The charge is the whole cell's, and the barrier has no correction for its images. The film's strain energy is that of its atoms as they stand, with the guest taken away, over the untouched film. Its lasting change compares the last site with the first, each emptied and relaxed. Two of the film's atoms count as bonded up to 0.33 Å over their covalent radii's sum, unless both are Si, Ge, B or P and they share two or more N, O or C neighbours. A bond is listed as broken or made only if their distance also changes by over 0.5 Å, and a metal's contacts with metals, Si or Ge aren't listed.", "this_charge's_mean_energy_over_the_stablest_at_mid-gap_eV": {"r²SCAN": 0.0, "HSE06": 0.0}, "mean_barrier_eV": {"r²SCAN": 0.91, "r²SCAN+rVV10": 0.91, "PBEsol": 0.87, "HSE06": 0.96, "DD-PBE0": 0.95}, "methods_spread_percent_of_r²SCAN's": 10, "methods_agree_on_the_cells'_order": true, "rates": {"about": "log₁₀ of the rate a second of such a move, from each method's mean barrier, with an assumed prefactor of 10¹³ a second, no field, and the film and the charge unchanged. An error of 0.2 eV is 1.5 powers of ten at 400 °C.", "100 °C": {"r²SCAN": 0.7, "r²SCAN+rVV10": 0.7, "PBEsol": 1.2, "HSE06": 0.0, "DD-PBE0": 0.2, "r²SCAN's_slowest_and_fastest_cells": [-0.4, 1.5]}, "400 °C": {"r²SCAN": 6.2, "r²SCAN+rVV10": 6.2, "PBEsol": 6.5, "HSE06": 5.8, "DD-PBE0": 5.9, "r²SCAN's_slowest_and_fastest_cells": [5.6, 6.6]}}, "by_cell": {"cell 1": {"search": "114 pulls and 4 bands met 23 sites and 11 converged saddles, in 4,624 force calls, of which the last 3,508 gained little or nothing.", "barrier_eV": {"r²SCAN": 0.85, "r²SCAN+rVV10": 0.84, "PBEsol": 0.68, "HSE06": 0.92, "DD-PBE0": 0.89, "RPA on r²SCAN's orbitals, at Γ only, with a screening cutoff of 400 eV": 0.93}, "r²SCAN": {"lowest_site": {"film's_bonds_changed": "none", "neighbours_Å": "O 2.38, N 2.38", "guest's_Bader_charge_e": 0.7, "cell's_moment_μB": 0, "lowest_empty_level": {"over_the_film's_valence_edge_eV": 3.12, "share_on_the_guest": 0.48}, "film's_strain_energy_eV": 0.36, "atoms_within_3.6_Å_of_the_guest_xyz": "O 0.29 1.80 1.53; N -0.60 -1.23 -1.95; O -1.54 2.59 0.12; O 2.08 -1.49 -1.75; O 2.66 0.81 1.57; N -0.20 -3.19 0.31; H -0.90 -2.92 1.00; O -2.88 -1.35 0.60; Si 0.95 -1.17 -2.86; Si -2.05 -0.26 -2.58; Si -0.69 -2.98 -1.32; Si 1.75 1.95 2.26; Si -0.85 3.01 1.53; O 1.31 -2.37 2.31"}, "highest_top": {"distance_from_the_lowest_site_Å": 3.2, "film's_bonds_changed_since_then": "none", "neighbours_Å": "O 2.26, O 2.33, O 2.34, N 2.58", "guest's_Bader_charge_e": 0.7, "cell's_moment_μB": 0, "highest_filled_level": {"over_the_film's_valence_edge_eV": -0.59, "share_on_the_guest": 0.25}, "lowest_empty_level": {"over_the_film's_valence_edge_eV": 3.79, "share_on_the_guest": 0.31}, "film's_strain_energy_eV": 0.54, "atoms_within_3.6_Å_of_the_guest_xyz": "O 0.00 2.18 0.58; O -0.32 -2.05 -1.06; O -1.57 -1.25 1.21; N 1.48 1.52 -1.47; Si 1.58 2.10 0.17; Si -1.57 -2.36 -0.04; O 2.36 1.18 1.26; O -0.73 -0.30 -2.85; O 1.28 -2.18 1.61; Si 0.20 -1.63 -2.57; O 1.71 -1.05 -2.53; Si 2.47 0.38 -2.39; Si -2.15 -0.86 2.70"}, "hops": [{"top_eV": 0.85, "neighbours_at_the_top_Å": "O 2.26, O 2.33, O 2.34, N 2.58", "next_site_eV": 0.2, "neighbours_there_Å": "O 2.35, O 2.43, O 2.54, N 2.65", "guest_moves_Å": 5.7, "film's_largest_move_Å": 0.5, "lesser_sites_passed": 2}, {"top_eV": 0.85, "neighbours_at_the_top_Å": "H 2.14, O 2.28, O 2.40, N 2.60, O 2.63, Si 2.69", "next_site_eV": 0.47, "neighbours_there_Å": "O 2.40, O 2.43, O 2.62", "guest_moves_Å": 3.6, "film's_largest_move_Å": 0.5}, {"top_eV": 0.72, "neighbours_at_the_top_Å": "O 2.25, N 2.40", "next_site_eV": 0.37, "neighbours_there_Å": "N 2.16, O 2.26", "guest_moves_Å": 4.5, "film's_largest_move_Å": 1.8, "lesser_sites_passed": 2}], "film's_bonds_changed_at_the_end": "none", "lasting_change_in_the_film_eV": 0.0}}, "cell 2": {"search": "147 pulls and 5 bands met 22 sites and 9 converged saddles, in 4,142 force calls, of which the last 3,658 gained little or nothing.", "barrier_eV": {"r²SCAN": 0.99, "r²SCAN+rVV10": 0.99, "PBEsol": 1.07, "HSE06": 1.03, "DD-PBE0": 1.03}, "r²SCAN": {"lowest_site": {"film's_bonds_changed": "none", "neighbours_Å": "O 2.26, N 2.28, O 2.69", "guest's_Bader_charge_e": 0.67, "cell's_moment_μB": 0, "lowest_empty_level": {"over_the_film's_valence_edge_eV": 3.14, "share_on_the_guest": 0.38}, "film's_strain_energy_eV": 0.42, "atoms_within_3.6_Å_of_the_guest_xyz": "O -1.23 0.52 1.82; N 1.45 -0.85 -1.53; H 2.06 -0.03 -1.57; O 0.76 1.94 1.70; O 2.72 -0.94 0.67; Si 2.25 -2.02 -0.41; Si -0.22 1.35 2.88; O -0.97 -0.56 -3.01; Si 0.55 -1.10 -3.00; O 1.18 -3.03 0.29; O -2.41 -1.78 1.60; Si -2.63 -0.29 2.18; O 0.98 -2.14 2.72"}, "highest_top": {"distance_from_the_lowest_site_Å": 6.3, "film's_bonds_changed_since_then": "none", "neighbours_Å": "O 2.42, O 2.51", "guest's_Bader_charge_e": 0.72, "cell's_moment_μB": 0, "lowest_empty_level": {"over_the_film's_valence_edge_eV": 1.97, "share_on_the_guest": 0.49}, "film's_strain_energy_eV": 0.45, "atoms_within_3.6_Å_of_the_guest_xyz": "O -0.47 -1.17 2.07; O 1.26 1.42 -1.64; H -1.47 1.36 1.76; H 2.18 0.17 1.77; H -1.18 -1.27 -2.34; O -0.57 2.90 -0.52; H 1.69 -1.02 -2.27; N -2.32 0.80 1.75; N -1.31 1.33 -2.46; Si -0.02 2.39 -1.96; O 2.90 1.19 0.27; N 2.11 -0.71 2.25; Si 2.78 0.87 -1.33; Si -2.06 -0.80 2.35; H -2.18 1.58 -1.99; H -1.19 -3.16 -0.45; C 2.72 -0.87 -1.97; Si 0.77 -1.17 3.18; H 2.95 -1.60 -1.19"}, "hops": [{"top_eV": 0.75, "neighbours_at_the_top_Å": "H 2.05, O 2.48, N 2.60", "next_site_eV": 0.41, "neighbours_there_Å": "H 1.99, N 2.20", "guest_moves_Å": 4.3, "film's_largest_move_Å": 0.7}, {"top_eV": 0.99, "neighbours_at_the_top_Å": "O 2.42, O 2.51", "next_site_eV": 0.23, "neighbours_there_Å": "N 2.20, N 2.26", "guest_moves_Å": 4.6, "film's_largest_move_Å": 0.8}, {"top_eV": 0.68, "neighbours_at_the_top_Å": "N 2.29, N 2.37", "next_site_eV": 0.0, "neighbours_there_Å": "O 2.26, N 2.28, O 2.69", "guest_moves_Å": 4.2, "film's_largest_move_Å": 0.8}], "film's_bonds_changed_at_the_end": "none", "lasting_change_in_the_film_eV": 0.0}}, "cell 3": {"search": "182 pulls and 23 bands met 38 sites and 16 converged saddles, in 4,843 force calls, of which the last 3,743 gained little or nothing.", "barrier_eV": {"r²SCAN": 0.87, "r²SCAN+rVV10": 0.9, "PBEsol": 0.87, "HSE06": 0.94, "DD-PBE0": 0.93}, "r²SCAN": {"lowest_site": {"film's_bonds_changed": "none", "neighbours_Å": "N 2.35, O 2.62", "guest's_Bader_charge_e": 0.7, "cell's_moment_μB": 0, "lowest_empty_level": {"over_the_film's_valence_edge_eV": 3.06, "share_on_the_guest": 0.43}, "film's_strain_energy_eV": 0.37, "atoms_within_3.6_Å_of_the_guest_xyz": "N -2.34 -0.26 0.10; H 0.52 0.53 2.37; O 2.45 -0.31 -0.87; O -0.96 2.51 0.50; H -2.62 0.09 -0.82; O 1.49 -2.36 0.09; O 1.75 2.33 0.94; Si -2.37 -1.99 0.38; O 1.62 2.00 -1.84; O -1.53 -2.72 -0.84; O -1.90 -1.75 1.95; Si 2.43 0.63 -2.22; Si 0.42 3.32 0.78; Si 2.94 -1.88 -0.56; C 0.56 1.03 3.35; Si -3.24 0.63 1.38"}, "highest_top": {"distance_from_the_lowest_site_Å": 2.6, "film's_bonds_changed_since_then": "none", "neighbours_Å": "H 2.26, N 2.43, O 2.50, O 2.63", "guest's_Bader_charge_e": 0.67, "cell's_moment_μB": 0, "lowest_empty_level": {"over_the_film's_valence_edge_eV": 3.23, "share_on_the_guest": 0.42}, "film's_strain_energy_eV": 0.48, "atoms_within_3.6_Å_of_the_guest_xyz": "H 0.10 2.26 -0.04; C 0.09 2.13 1.05; N 1.74 -1.67 0.35; O -2.33 -0.79 -0.46; O -0.58 -2.50 -0.61; Si 0.95 -2.42 -1.09; O -2.14 0.35 1.98; Si 1.92 1.62 1.54; Si -2.54 -1.01 1.16; O 1.08 -1.48 -2.40; Si -1.78 1.89 1.56; O -1.45 -2.07 1.75; N 2.94 0.92 0.24; Si 3.18 -0.78 0.00; Si -0.81 -3.23 0.82; O 1.82 0.65 2.85; O -2.78 2.03 0.24; H 0.22 3.19 1.33"}, "hops": [{"top_eV": 0.87, "neighbours_at_the_top_Å": "H 2.26, N 2.43, O 2.50, O 2.63", "next_site_eV": 0.38, "neighbours_there_Å": "N 2.30, O 2.37, O 2.40, O 2.50, O 2.51", "guest_moves_Å": 4.7, "film's_largest_move_Å": 0.2}, {"top_eV": 0.61, "neighbours_at_the_top_Å": "O 2.22, O 2.27, O 2.33, O 2.44", "next_site_eV": 0.44, "neighbours_there_Å": "O 2.20, O 2.22, O 2.56", "guest_moves_Å": 2.1, "film's_largest_move_Å": 0.2}, {"top_eV": 0.86, "neighbours_at_the_top_Å": "O 2.33, O 2.35", "next_site_eV": 0.41, "neighbours_there_Å": "O 2.35, N 2.51, O 2.52", "guest_moves_Å": 4.4, "film's_largest_move_Å": 0.1}, {"top_eV": 0.7, "neighbours_at_the_top_Å": "C 2.25, O 2.36, N 2.49, Si 2.50, O 2.68, O 2.70", "next_site_eV": 0.27, "neighbours_there_Å": "C 2.09, O 2.24, Si 2.31", "guest_moves_Å": 1.7, "film's_largest_move_Å": 1.2}], "film's_bonds_changed_at_the_end": {"broken": {"Si–C": 1}}, "lasting_change_in_the_film_eV": 0.0}}}, "run_times": ["further relaxations at one charge, in r²SCAN at the searches' cutoff, in our DFT code, 3 runs (123 atoms): 61 to 76 s each on one H100.", "a stretch of the search for hops, in r²SCAN at the searches' cutoff, in our DFT code, 3 runs (123 atoms): 540 to 632 s each on one H100.", "single points in r²SCAN, with the search for lower states, in our DFT code, 7 runs (122 to 123 atoms): 85 to 463 s each on 8 vCPUs (AMD EPYC 9755).", "single points in r²SCAN, then r²SCAN+rVV10, then PBEsol, with the search for lower states, in our DFT code, 8 runs (123 atoms): 101 to 153 s each on 8 vCPUs (AMD EPYC 9755).", "single points in HSE06, then DD-PBE0, with the search for lower states, in our DFT code, 8 runs (123 atoms): 16 to 36 s each on one H100.", "relaxations of the film with the guest taken out, in r²SCAN at the searches' cutoff, in our DFT code, 3 runs (122 atoms): 121 to 168 s each on 4 vCPUs (AMD EPYC 9755).", "single point with r²SCAN, then the RPA, in our DFT code, 3 runs (123 atoms): 46 to 72 s each on one H100.", "bands that could complete a lower chain, in r²SCAN at the searches' cutoff, in our DFT code (123 atoms): 40 s on one H100."]}